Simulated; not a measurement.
{"material": "amorphous SiO₂/largely crystalline HfO₂ with an oxide layer of Ac, at 3.6×10¹⁴ cations/cm²", "family": "thinner and thicker dipole layers between amorphous silica and largely crystalline hafnia", "design": {"dopant": "Ac", "codopant": null, "share": 50, "cations": 4}, "added_cations_1e14_per_cm2": {"Ac": 3.63}, "method": "Learned potentials made this structure. NEP89 quenched the two films, and PET-MAD relaxed them, and then, with every mass set to 25 u, melted the middle of the stack at 5000 K, held it at 3200 K for 4.5 ps, cooled it to 1400 K in 9 ps and then to 100 K, and relaxed it. r²SCAN at 500 eV (PAW, Γ point, dipole correction) then relaxed it for up to 12 steps, towards 0.12 eV/Å. Atoms tagged 0 stayed where the potentials put them, and those tagged 2 moved as one body. The undoped stacks' and crystalline oxides' values were calculated beforehand in the DFT code, with the same PAW files. A threshold shift is the vacuum step of a blank, which is the same stack with a layer of HfO₂, less this stack's. The blank's layer has as many cations as this one. What HSE06 adds to the blank is taken from a blank with eight. No cell was tested for whether bonds still join the silica to the hafnia.", "check_against_measurements": "At this dose the method failed its check. With La, Al and Y, mean shifts from the blank were 0.165 V off, where predicting no shift gives 0.166, though the three came out in the measured order. From the stack with no layer, which wasn't the check's zero, they were 0.05 V off. The measured values were interpolated or scaled from other doses, and the other elements and quantities are unchecked at this one. No measured shift was compared for Ac.", "limits": "There is no silicon channel, gate metal or fixed charge, and the layer was put at the interface by hand. The potentials have no explicit long-range electrostatics. PET-MAD's energies favour large dipoles more than r²SCAN's do, so it probably exaggerates differences between layers. The slab's free faces can set its gap. The melt's height is fixed by an assumed volume for each oxide, which the added thickness mostly repeats.", "note": "This is one small glass. Its step scatters from glass to glass by 0.6 to 1.2 V, depending on the layer, so only the mean of many is a prediction. A state's shares are as the DFT code divides it among the atoms, and another division would give other shares.", "zero_of_the_shifts": "The blank only adds HfO₂ to HfO₂, which should shift nothing, yet its vacuum step lies 0.21 ± 0.05 V from that of the stack with no layer, for an unknown cause. So the zero of these shifts is unsure by about that much, and those from the blank were mostly more negative than the measured ones.", "threshold_shift_of_all_cells_V": {"mean": -0.321, "standard_error": 0.074, "cells": 128, "mean_from_the_stack_with_no_layer": -0.108}, "r2SCAN": {"vacuum_step_hafnia_less_silica_eV": -0.747, "slab_gap_eV": 4.401, "highest_filled_state_shares": {"Si": 0.0, "O": 0.95, "Hf": 0.03, "Ac": 0.02}, "lowest_empty_state_shares": {"Si": 0.01, "O": 0.48, "Hf": 0.49, "Ac": 0.02}, "threshold_shift_V": -0.965, "largest_force_left_eV_per_angstrom": 0.1, "dopants": {"Ac": {"effective_coordination_number": 5.0, "oxygen_bond_angstrom": 2.505, "share_of_its_oxygens_on_Si": 0.5, "share_of_its_oxygens_on_Hf": 0.72}}, "Si_O_Si_bridges": 40, "oxygens_on_one_Si": 17, "O_O_bonds": 0}, "structure_from_the_learned_potentials": {"cell_angstrom": [10.5, 10.5, 29.0], "elements": "Si O Si O O O O Si Si Si O Si Si O O O O O Si O O O Si Si O O Si O O Si Si O Si O O O O O Si O O Si O O O O O Si Si O O O O Si Si O O O O O O Si Si O O O O Si O Si O O O Hf Hf O Hf Hf O Hf Hf O O O O O O O O O Hf Hf Hf O O O O O O O Hf Hf Hf Hf O O O O Hf O O O Hf O O Hf O O O O O Hf O O O O O Hf O O O O Hf O Hf Hf Hf Hf O O O O O Hf O Ac Ac O O O O O Ac Ac", "tags": "1111100100001101100111010101011000010011100001010010110000011100101110112221112112112111112221111212111212121111121222121121221211121111121112211111111111", "positions_angstrom": [[6.484, 6.527, 10.042], [8.91, 0.627, 14.41], [4.332, 3.276, 11.559], [5.616, 2.641, 15.336], [0.098, 10.295, 12.539], [4.228, 0.771, 6.276], [3.615, 0.023, 8.631], [0.292, 6.336, 10.364], [8.544, 1.323, 6.392], [1.654, 8.799, 6.896], [7.317, 7.693, 6.374], [6.32, 3.353, 6.428], [8.062, 6.561, 14.89], [7.939, 3.226, 9.992], [10.498, 6.438, 8.818], [7.036, 5.331, 10.989], [6.917, 7.848, 10.876], [3.289, 8.769, 6.727], [4.272, 9.977, 7.246], [4.829, 6.661, 9.887], [2.939, 2.726, 14.868], [1.309, 5.11, 12.787], [1.027, 1.058, 6.108], [6.656, 2.334, 9.482], [3.034, 5.487, 8.293], [7.088, 0.766, 9.736], [7.544, 6.204, 7.016], [10.315, 7.405, 11.439], [8.376, 9.32, 8.256], [5.605, 2.195, 17.06], [8.316, 4.285, 11.194], [3.107, 3.1, 7.402], [0.102, 6.146, 7.238], [7.594, 2.522, 5.844], [7.888, 10.376, 5.976], [4.809, 3.724, 13.074], [9.104, 5.886, 6.709], [1.35, 9.315, 8.438], [4.371, 3.426, 14.663], [9.656, 0.067, 10.245], [1.479, 3.782, 9.385], [2.081, 4.222, 7.938], [1.308, 1.248, 7.713], [0.946, 4.78, 6.93], [2.177, 1.953, 5.329], [7.594, 7.9, 15.641], [8.712, 1.345, 8.037], [7.061, 8.075, 12.484], [7.343, 9.203, 6.976], [6.665, 4.953, 6.436], [0.08, 2.224, 11.652], [1.139, 9.95, 5.849], [5.61, 8.167, 13.219], [3.408, 5.854, 9.814], [8.544, 0.18, 9.16], [5.803, 9.532, 7.368], [6.145, 2.661, 7.907], [0.892, 7.412, 6.588], [7.179, 6.339, 8.595], [7.857, 6.828, 13.251], [2.96, 2.48, 11.756], [0.28, 0.686, 11.219], [2.012, 0.276, 8.824], [4.918, 3.121, 5.591], [1.994, 6.413, 10.472], [10.025, 1.533, 5.747], [1.656, 0.582, 10.357], [9.264, 9.92, 13.428], [5.425, 2.672, 10.544], [3.613, 2.255, 6.102], [3.718, 4.693, 10.94], [7.888, 9.462, 12.655], [2.111, 9.626, 21.822], [9.117, 7.954, 22.952], [0.378, 5.518, 21.344], [0.383, 8.919, 19.591], [9.118, 2.628, 20.726], [7.092, 5.206, 17.613], [9.126, 4.528, 21.849], [3.698, 6.018, 17.08], [5.653, 7.892, 19.228], [7.368, 6.709, 23.08], [8.928, 4.512, 17.706], [7.38, 1.066, 20.55], [5.615, 1.562, 22.526], [4.086, 1.45, 16.946], [5.658, 1.652, 18.81], [1.948, 7.069, 17.362], [3.825, 1.089, 20.537], [7.362, 3.629, 20.251], [3.858, 0.226, 22.359], [7.359, 0.226, 22.37], [5.614, 7.962, 22.945], [5.532, 9.652, 17.943], [3.886, 3.62, 20.307], [2.074, 1.844, 18.701], [0.751, 0.896, 16.634], [3.869, 9.148, 23.662], [9.736, 7.154, 17.347], [9.118, 1.558, 22.542], [0.355, 0.427, 18.624], [1.937, 2.567, 16.618], [3.848, 0.29, 18.671], [3.878, 5.521, 21.342], [3.771, 6.326, 19.245], [2.116, 1.562, 22.524], [7.399, 6.298, 19.361], [2.106, 7.055, 21.145], [0.134, 6.708, 13.312], [3.908, 8.892, 19.686], [9.153, 1.663, 18.824], [9.615, 5.976, 14.916], [2.116, 2.649, 20.725], [5.628, 4.535, 21.839], [8.388, 3.773, 12.701], [0.356, 0.224, 22.369], [5.608, 7.054, 21.14], [3.867, 6.707, 23.083], [6.985, 1.262, 16.792], [0.363, 9.144, 23.67], [5.644, 6.759, 17.527], [7.538, 0.37, 18.594], [7.357, 9.147, 23.671], [4.005, 7.556, 15.648], [2.127, 4.532, 21.841], [0.368, 6.703, 23.089], [9.223, 9.766, 17.894], [7.382, 5.518, 21.342], [0.363, 3.612, 20.285], [0.287, 3.613, 16.111], [4.181, 4.946, 15.295], [5.616, 9.627, 21.81], [1.381, 3.644, 11.374], [2.18, 9.727, 18.066], [0.233, 5.337, 17.444], [9.205, 7.884, 19.152], [5.621, 2.632, 20.728], [2.113, 7.958, 22.951], [1.698, 7.496, 14.139], [0.39, 6.153, 19.38], [0.428, 1.098, 20.569], [9.12, 7.051, 21.144], [9.111, 9.622, 21.825], [2.166, 7.897, 19.265], [7.252, 5.306, 15.55], [5.754, 9.21, 15.576], [8.682, 2.944, 14.955], [9.806, 8.559, 14.131], [7.424, 8.915, 19.464], [5.744, 3.79, 17.57], [2.279, 4.496, 17.406], [9.888, 4.944, 10.83], [3.738, 6.526, 13.502], [0.641, 8.875, 16.058]]}, "structure_after_r2SCAN": {"cell_angstrom": [10.5, 10.5, 29.0], "elements": "Si O Si O O O O Si Si Si O Si Si O O O O O Si O O O Si Si O O Si O O Si Si O Si O O O O O Si O O Si O O O O O Si Si O O O O Si Si O O O O O O Si Si O O O O Si O Si O O O Hf Hf O Hf Hf O Hf Hf O O O O O O O O O Hf Hf Hf O O O O O O O Hf Hf Hf Hf O O O O Hf O O O Hf O O Hf O O O O O Hf O O O O O Hf O O O O Hf O Hf Hf Hf Hf O O O O O Hf O Ac Ac O O O O O Ac Ac", "tags": "1111100100001101100111010101011000010011100001010010110000011100101110112221112112112111112221111212111212121111121222121121221211121111121112211111111111", "positions_angstrom": [[6.518, 6.506, 10.051], [9.063, 0.551, 14.403], [4.382, 3.247, 11.526], [5.886, 2.634, 15.247], [0.238, 10.25, 12.504], [4.228, 0.771, 6.276], [3.615, 0.023, 8.631], [0.313, 6.32, 10.358], [8.544, 1.323, 6.392], [1.654, 8.799, 6.896], [7.317, 7.693, 6.374], [6.32, 3.353, 6.428], [8.259, 6.5, 14.831], [7.982, 3.216, 9.96], [10.498, 6.438, 8.818], [7.046, 5.291, 10.978], [7.041, 7.816, 10.836], [3.289, 8.769, 6.727], [4.272, 9.977, 7.246], [4.853, 6.647, 9.933], [3.214, 2.649, 14.81], [1.385, 5.048, 12.733], [1.027, 1.058, 6.108], [6.693, 2.33, 9.468], [3.034, 5.487, 8.293], [7.096, 0.755, 9.735], [7.544, 6.204, 7.016], [10.37, 7.406, 11.42], [8.376, 9.32, 8.256], [5.895, 2.156, 16.968], [8.354, 4.266, 11.182], [3.107, 3.1, 7.402], [0.102, 6.146, 7.238], [7.594, 2.522, 5.844], [7.888, 10.376, 5.976], [4.945, 3.709, 12.993], [9.104, 5.886, 6.709], [1.35, 9.315, 8.438], [4.616, 3.403, 14.599], [9.677, 0.094, 10.23], [1.483, 3.758, 9.366], [2.081, 4.222, 7.938], [1.308, 1.248, 7.713], [0.946, 4.78, 6.93], [2.177, 1.953, 5.329], [7.765, 7.83, 15.566], [8.712, 1.345, 8.037], [7.256, 8.02, 12.442], [7.343, 9.203, 6.976], [6.665, 4.953, 6.436], [0.12, 2.207, 11.661], [1.139, 9.95, 5.849], [5.813, 8.121, 13.169], [3.428, 5.839, 9.815], [8.544, 0.18, 9.16], [5.803, 9.532, 7.368], [6.145, 2.661, 7.907], [0.892, 7.412, 6.588], [7.179, 6.339, 8.595], [8.078, 6.772, 13.179], [3.024, 2.441, 11.749], [0.313, 0.679, 11.212], [2.012, 0.276, 8.824], [4.918, 3.121, 5.591], [2.019, 6.401, 10.456], [10.025, 1.533, 5.747], [1.69, 0.594, 10.352], [9.431, 9.858, 13.429], [5.453, 2.649, 10.498], [3.613, 2.255, 6.102], [3.732, 4.647, 10.899], [8.079, 9.404, 12.613], [2.425, 9.576, 21.722], [9.431, 7.905, 22.853], [0.692, 5.468, 21.244], [0.693, 8.868, 19.516], [9.437, 2.578, 20.627], [7.363, 5.151, 17.544], [9.44, 4.479, 21.75], [3.984, 5.992, 16.988], [5.975, 7.849, 19.13], [7.682, 6.66, 22.98], [9.21, 4.495, 17.602], [7.678, 1.016, 20.455], [5.929, 1.513, 22.427], [4.418, 1.345, 16.836], [5.956, 1.614, 18.719], [2.219, 7.014, 17.292], [4.141, 1.034, 20.446], [7.676, 3.585, 20.152], [4.172, 0.177, 22.26], [7.673, 0.177, 22.271], [5.928, 7.913, 22.846], [5.87, 9.614, 17.874], [4.203, 3.57, 20.223], [2.398, 1.803, 18.619], [1.052, 0.863, 16.557], [4.183, 9.099, 23.563], [10.043, 7.135, 17.244], [9.432, 1.509, 22.443], [0.656, 0.377, 18.533], [2.216, 2.545, 16.554], [4.166, 0.233, 18.584], [4.192, 5.472, 21.243], [4.056, 6.273, 19.17], [2.43, 1.513, 22.425], [7.711, 6.262, 19.271], [2.42, 7.006, 21.046], [0.284, 6.692, 13.268], [4.226, 8.842, 19.595], [9.458, 1.623, 18.743], [9.817, 5.923, 14.865], [2.432, 2.6, 20.629], [5.942, 4.485, 21.74], [8.445, 3.742, 12.671], [0.67, 0.175, 22.27], [5.922, 7.005, 21.04], [4.181, 6.658, 22.983], [7.294, 1.263, 16.707], [0.677, 9.095, 23.571], [5.919, 6.686, 17.464], [7.837, 0.319, 18.501], [7.671, 9.098, 23.571], [4.228, 7.554, 15.59], [2.441, 4.483, 21.741], [0.682, 6.654, 22.99], [9.532, 9.729, 17.829], [7.696, 5.469, 21.242], [0.678, 3.562, 20.191], [0.585, 3.585, 16.047], [4.418, 4.914, 15.219], [5.93, 9.578, 21.711], [1.444, 3.604, 11.36], [2.487, 9.683, 17.999], [0.523, 5.308, 17.34], [9.516, 7.843, 19.046], [5.938, 2.584, 20.635], [2.427, 7.908, 22.851], [1.896, 7.466, 14.01], [0.672, 6.104, 19.287], [0.742, 1.053, 20.478], [9.434, 7.002, 21.045], [9.425, 9.572, 21.725], [2.47, 7.853, 19.175], [7.478, 5.228, 15.489], [5.992, 9.268, 15.46], [8.901, 2.898, 14.946], [10.001, 8.511, 14.118], [7.737, 8.875, 19.39], [6.002, 3.744, 17.496], [2.58, 4.455, 17.337], [9.908, 4.94, 10.805], [3.95, 6.508, 13.418], [1.017, 8.844, 15.958]]}, "run_times": ["melt and quench of 2 cells with the learned potential PET-MAD, 64 runs (154 atoms): 1,925 to 4,629 s each on 4 vCPUs (AMD EPYC, Intel Xeon).", "r²SCAN relaxation, 128 runs (154 atoms): 229 to 1,231 s each on 16 vCPUs (AMD EPYC, Intel Xeon).", "HSE06 single point, 4 runs (154 atoms): 626 to 1,275 s each on 16 vCPUs (AMD EPYC)."]}